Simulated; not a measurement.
{"formula": "Nb3Al2C", "space_group": "P4_132", "property": "plasma frequency and Fermi velocity", "method": {"name": "r²SCAN", "program": "The DFT code and BoltzTraP2 26.3.1", "known_error": "In our tests on 28 metals, its plasma frequencies missed the measured ones by 13% in the median and were mostly too high, most of all in the magnets Fe and FeSn, at 1.7 and 2.6 times the measured."}, "notes": ["BoltzTraP2 interpolated the bands from 168 irreducible k-points. The sums over the Fermi surface are at 300 K, without spin–orbit coupling. The plasma frequency is Drude's, unscreened. All electrons are taken to have one mean free path λ, which isn't calculated. Correlations that make electrons heavier are left out."], "values": {"plasma_frequency_eV": 2.11, "rms_fermi_velocity_1e5_m_per_s": 2.98, "resistivity_times_mean_free_path_1e-16_ohm_m2": 34.8}, "structure": {"cell": {"a": 7.095}, "sites": [["Nb", "12d", 0.125, 0.2055, 0.4555], ["Al", "8c", 0.0707, 0.0707, 0.0707], ["C", "4a", 0.375, 0.375, 0.375]], "relaxed_in": "r²SCAN", "starting_structure": "a calculated one from the Materials Project"}, "ground_state": {"method": "r²SCAN", "program": "dft", "energy_above_hull_meV_per_atom": 0, "magnetic_order": "none"}, "run_times": {"this_property": ["r²SCAN single point with band energies, 7 runs (24 atoms, 128 k-points): from 13 s (bands at 40 k-points) to 2.8 min (bands at 320 k-points) on 16 vCPUs, summing to 8.8 min.", "BoltzTraP2, band interpolation and Boltzmann transport, 4 runs (24 atoms, 9 bands): from 2 s (19 irreducible k-points) to 3 s (168 irreducible k-points) on 4 vCPUs (AMD EPYC), summing to 10 s.", "Together these used 2.3 vCPU-hours."]}}